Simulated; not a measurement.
{"formula": "Ta6RhSn", "space_group": "Pm-3", "property": "optical response and colour of a metal", "method": {"name": "r²SCAN", "program": "dft", "known_error": "In our tests on 21 metals, its reflectance near 633 nm missed the measured one by 4 percentage points in the median, but by 19 to 28 in copper, TiN and AuAl₂, and in an earlier test by 38 in VN."}, "notes": ["The spectrum is that of independent particles, without local fields or spin–orbit coupling. The free electrons' damping isn't calculated, but taken as 0.1 eV. The transitions between bands are smeared by 0.1 eV, and their lifetimes, which would smooth peaks and dips, are left out.", "A reflectance is a flat surface's at normal incidence, and the colour is that of its mirror reflection in daylight. They and ε are means over polarisations. The film is free-standing and has that mean ε, and the sunlight is AM1.5G. The sphere is far smaller than the wavelength, and a value for a range is a mean over photon energy.", "The lowest plasmon is taken as the first energy at which ε₁ rises through zero with an ε₂ under 2, or under 5 if that zero is sharp. The strongest peak of energy loss can lie far higher. Over 8 eV ε₁ often grazes zero, so the plasmon can be many eV wide, and another zero could have counted. Its energy hasn't been tested against measurement."], "structure": {"cell": {"a": 5.219}, "sites": [["Ta", "6f", 0.2456, 0, 0.5], ["Rh", "1a", 0, 0, 0], ["Sn", "1b", 0.5, 0.5, 0.5]], "relaxed_in": "r²SCAN", "starting_structure": "a calculated one from the Open Quantum Materials Database"}, "values": {"unscreened_plasma_energy_of_free_electrons_eV": 3.15, "lowest_plasmon_eV": 20.31, "interband_onset_eV": null, "reflectance_percent": {"450 nm": 58, "550 nm": 65, "633 nm": 69, "650 nm": 69}, "permittivity_at_633_nm": {"ε1": -11, "ε2": 40}, "interband_ε2": {"0.5 eV": 96, "0.75 eV": 42, "1 eV": 36, "1.25 eV": 42, "1.5 eV": 46, "2 eV": 38, "3 eV": 17, "5 eV": 12}, "plasmonic_quality_−ε1/ε2_at_633_nm": 0.27, "colour_CIELAB": {"L*": 85, "a*": 2, "b*": 6, "C*": 7}, "sunlight_absorbed_by_an_opaque_piece_percent": 36, "daylight_through_a_10_nm_film_percent": 15, "absorption_of_a_small_sphere_in_water_um2_per_um3": {"400 to 700 nm": 12, "700 to 1350 nm": 2.8}, "mean_interband_ε2_from_800_to_2500_nm": 47}, "ground_state": {"method": "r²SCAN", "program": "dft", "energy_above_hull_meV_per_atom": 77, "magnetic_order": "none"}, "notes_on_the_results": {"notes": ["The mean ε₁ first rises through zero at 0.82 eV, but with an ε₂ of 40 that is too damped to count as a plasmon. The lowest zero that is sharp, or has little loss, is the plasmon at 20.31 eV.", "Up to 8 eV, the mean ε₂ of the transitions between bands has a local peak of 50 at 1.7 eV. It is already over 1 at 0.3 eV, the lowest energy that is looked at, so no onset is given. A clear window, in which it stays under 1 just above the plasmon, is looked for only where the plasmon lies under 5 eV.", "The absorption of a small sphere of it in water has no strong, clear peak between 0.5 and 5 eV, but rises to 42 μm² per μm³ by 5 eV. The sphere's plasmon needs ε₁ near −3.5 and a small ε₂."]}, "run_times": {"this_property": ["r²SCAN single point with independent-particle optics (8 atoms, 432 k-points, 133 bands, k·p interpolation between the k-points): 44 s on 4 vCPUs (AMD EPYC)."]}}